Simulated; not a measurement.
{"formula": "Gd2HfO5", "space_group": "Cmcm", "property": "refractive index and optical absorption", "method": {"name": "r²SCAN by independent particles, moved to HSE06's gap, without excitons, local fields, phonons or spin–orbit coupling", "program": "dft", "known_error": "We have no test on magnets, and in our tests on 54 other crystals with direct gaps over 1.2 eV, it missed the refractive index measured below the gap by 3% on average."}, "notes": ["In a magnet one shift for all transitions is crude, and those within an ion's own shell, which colour many such crystals, are missing. r²SCAN misplaces the f levels of Gd, so the transitions from or to them are unreliable.", "The remaining notes are on the crystal's structure and ground state.", "The gap in r²SCAN is typically 20 to 30% too narrow, by our tests.", "r²SCAN can choose the wrong magnetic order, or give one to a crystal that really has none."], "caution": "The crystal's structure or ground state is in some doubt; see the notes after the results.", "values": {"refractive_index_at_long_wavelengths": 1.9, "electronic_permittivity": 3.59, "refractive_index_at_589_nm": 1.93, "refractive_index_at_589_nm_by_polarisation": {"along a": 1.9, "along b": 1.95, "along c": 1.93}, "birefringence_at_long_wavelengths": 0.038, "birefringence_at_589_nm": 0.041, "abbe_number": 44, "onset_of_direct_absorption_at_1_per_μm_eV": 5.78, "onset_above_band_gap_eV": 0.35, "onset_of_direct_absorption_at_10_per_μm_eV": 6.39, "direct_absorption_at_589_nm_per_μm": 0, "efficiency_of_an_ideal_solar_cell_0.5_μm_thick_by_direct_absorption_percent": 0.0}, "structure": {"cell": {"a": 4.117, "b": 11.399, "c": 10.923}, "sites": [["Gd", "8f", 0, 0.1392, 0.0676], ["Hf", "4c", 0, 0.8252, 0.25], ["O", "4c", 0, 0.2706, 0.25], ["O", "8f", 0, 0.0491, 0.6195], ["O", "8f", 0, 0.2881, 0.5902]], "relaxed_in": "r²SCAN", "starting_structure": "a calculated one from the Materials Project"}, "ground_state": {"method": "r²SCAN", "program": "dft", "energy_above_hull_meV_per_atom": 55, "magnetic_order": "antiferromagnetic"}, "notes_on_the_results": {"notes": ["Every transition is moved up by 1.14 eV, which makes the least direct gap 5.59 eV, as in HSE06. The band gap in HSE06 is 5.43 eV, and without phonons nothing is absorbed between the two.", "The transition across r²SCAN's least direct gap, at Γ, is weak: its Kane energy 2|p|²/m is 0.52 eV, as a mean over polarisations (0.05 along a, 0.00 along b and 1.5 along c). That is summed over the 2 transitions within about 0.03 eV of the lowest. The first transition at that point whose mean Kane energy is 1 eV or more lies 1.16 eV higher.", "Some polarisation reaches 1 per μm at 5.63 eV, and at 6.31 eV all of them do, a spread of 0.67 eV. By axis, it is first reached at 6.31 eV along a, 6.04 eV along b and 5.63 eV along c.", "Up to 13 eV, the mean ε₂, smoothed, has peaks of 5.5 at 8.2 eV and 4.9 at 10.3 eV.", "The onsets share the error of HSE06's gap. In our tests on crystals other than halides to which it gave 4 to 6 eV, HSE06 missed 14 measured band gaps by 0.4 eV on average, nearly always too narrow, and 28 edges of absorption by as much, either way.", "The remaining notes are on the crystal's structure and ground state.", "Another structure of this formula, one from the Materials Project in space group Pnma, lies 6 meV per atom below the crystal."]}, "run_times": {"this_property": ["HSE06 single point with band energies (16 atoms, 24 k-points, bands at 1 k-point, spin-polarised): 3.0 min on 16 vCPUs (Intel Xeon).", "r²SCAN single point with independent-particle optics, 2 runs (16 atoms, 180 k-points, spin-polarised): 49 s (1 k-point for the optics, 88 empty bands) and 6.8 min (111 empty bands) on 16 vCPUs (AMD EPYC).", "Together these used 2.8 vCPU-hours."]}}